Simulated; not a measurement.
{"property": "capture of carriers at a defect's level", "host": "anatase TiO₂", "formula": "TiO2", "space_group": "I4_1/amd", "defect": "Sn on a site of Ti", "symbol": "Sn_Ti", "level": "(+1/0)", "series": ["Capture at the levels of Sn_Ti in anatase TiO₂", "Capture at the (+1/0) level of Sn_Ti in anatase TiO₂, alone and with a neighbouring defect", "Capture at the (+1/0) level of defects on a site of Ti in anatase TiO₂", "Capture at the (+1/0) level of Sn on a cation's site, in several hosts"], "method": "Every value is calculated by DFT, and not measured, in our plane-wave PAW DFT code. Each is under its method's name: the screened hybrid HSE06; DD-r²SCAN, which is r²SCAN with a share of 1/ε∞ = 0.166 of unscreened exact exchange; the middle-range hybrid HISS; or plain r²SCAN, whose gap is too narrow. The cell has 162 sites, on r²SCAN's lattice, with one mean-value k-point and smooth cutoffs centred on 510 eV (HSE06 and HISS) and 540 eV (DD-r²SCAN and r²SCAN). Each charge's start came from a search of many sites, shapes and spins in r²SCAN and HSE06. HSE06 relaxed those starts. To find two states that a downhill path joins, one charge's structure is then given the other charge and relaxed. Each method relaxed both states at those spins, and followed each along the line through the minima, with closed shells kept unpolarised. Lower electronic states were searched for at both minima's structures, and not at the other points. The points take a looser SCF tolerance than the default, which moved a test's energy by under 0.2 meV. Where the carrier leaves its orbital on the defect, the difference of the two curves is extended as a straight line. Levels have Kumagai and Oba's correction (Phys. Rev. B 89, 195205), and count from that method's own band edges. The ions beyond the cell are added, as a second vibration that a point charge displaces, to the relaxation energies, Huang–Rhys factors, light, barriers and cross-sections. Cross-sections follow Alkauskas, Yan and Van de Walle (Phys. Rev. B 90, 075202), on each method's anharmonic curves. All take HSE06's electron–phonon coupling with the bands within 26 meV of the edge, uncorrected for the cell's charge, and a point charge's Sommerfeld factor at HSE06's harmonic mean mass. That analysis is by our own code. There is no spin–orbit coupling, dispersion term, vibrational entropy or narrowing of the gap by vibrations.", "lab_check": {"result": "This kind missed most of the marks that were set before it was compared with measurements. Only its levels passed. The figures are HSE06's, mostly for Si, Ge and GaN, and no gate oxide or silicon nitride was checked.", "levels": "Passed in HSE06 and DD-r²SCAN, and missed in the other two. 55 of 57 were found, and missed by 0.13 eV on average (10% of the gap), and by up to 0.67. DD-r²SCAN's missed by 0.13, HISS's by 0.18 and r²SCAN's by 0.28. Differences within a host missed by 0.14 eV, which is 90% of their mean size, though those over 0.2 eV had the right sign in 93% of pairs. The only three in oxides (Ga₂O₃ and ZnO) were all about 0.4 eV too shallow (34 to 71% of their depth). HSE06's gaps of GaN and AlN are 8% too narrow, and the other hybrids' 5 to 16% too wide. Oxides' gaps may be further off.", "relaxation_energies": "Missed. 20 were too large by 0.17 eV on average (53% of the measured mean), as an offset and not a factor, and the other hybrids' were larger still. In GaN about 0.07 eV of that comes from how the measured ones are defined. Changes within a host were good to 28%, and those over 0.1 eV had the right sign in 96% of pairs. Ten phonon energies were 37% too low, largely as they leave out the ions beyond the cell.", "light": "Missed. All 16 energies were too low, by 0.45 eV on average (17%; DD-r²SCAN's missed by 12% and HISS's by 11%) and by up to 1.3 in ZnO, though changes over 0.2 eV within a host all had the right sign. Ten widths in GaN were within 11% on average, but their order was unreliable.", "cross_sections": "Missed badly. 30 of 44 got a value. The 16 that release under three times their relaxation energy were off by a median factor of 10, and by up to 10⁵. The other 14 were off by a median factor of about 6,000, and by up to 10¹⁰ or more, nearly all too low, as were all 7 at attractive centres.", "barriers": "Missed. The cross-sections' own had a value for only 11, which missed by 0.02 eV on average, or as much as their size. Of the 16 classical barriers on the curves, 8 were under 0.1 eV, and the rest were 0.12 to 2.3 eV. So a high barrier or a small cross-section here doesn't show that the real capture is slow."}, "known_error": "A random sample, of 69 levels of 25 defects, was repeated in HSE06 in a cell about twice as large, at one k-point. In gaps over 2 eV the levels moved by 0.3% of the gap on average, the relaxation energies by 1.5% of their mean and the barriers by 5% of theirs. In narrower gaps those were 1.3%, 7% and 27%, the last mostly in a few cases. Cross-sections typically moved under twofold, but at worst by over 10⁵ (in Ge). By the later, fuller set of those repeats, about one in nine distances between the minima, and one in seven Huang–Rhys factors, moved by 10% or more. Searching 26 crossings in all coordinates changed their barriers by about 20% of their mean, and lowered 5 by over 0.1 eV. In a small cell, VASP's HSE06 repeated 172 sums of the two relaxation energies to 0.3% of their mean in the wider gaps, and to 0.5% in the narrower. In one more it ended in another electronic state, and was 55% higher. A barrier that rests on an extended curve is rough. Searching 47 defects again, with three times the random moves, found a state that was over 0.1 eV lower at 5 of their 154 stable charges (3%), all in oxides.", "definitions": "Q is the mass-weighted distance along the straight line from the higher charge's minimum (x = 0) to the lower's (x = 1). A charge's relaxation energy is its energy at the other's structure above its own minimum. Its phonon energy is from the cell's curvature along Q about that minimum, and its Huang–Rhys factor counts the phonons in its relaxation. A barrier on the curves is the least classical energy at which the two states meet, with the carrier at its band's edge. Tunnelling or a crossing off the line can make a real activation energy far lower, and a repulsive centre's field adds to it. Marcus's is (released − λ)²/4λ, for the mean relaxation energy λ, where the two are within twofold. A capture is inverted if it releases more than the final charge's relaxation energy. Light's energies are vertical ones, between the level and that band's edge. They're given where they lie in the gap and both charges keep the carrier on the defect, and don't show that it glows. A width is at half height, for a Gaussian. It takes one vibration along the line for all those in the cell, and so is narrower than they would give wherever soft and stiff ones both take part. A cross-section is for direct capture by many phonons alone, into one final structure, and is the coefficient over √(3kT/m), with the density-of-states mass. It leaves out capture through excited or hydrogen-like states, other vibrations, Auger capture and light, so a real one can be far larger. The carrier is taken to be in its band, though many oxides trap holes by themselves. A host's atom between the sites, with an empty site beside it, has sometimes just swung aside by about 1 Å, with its bonds whole. A small v is a vacancy.", "notes_with_values_in_HSE06_unless_they_name_another_method": ["In this host HSE06 traps a hole with no defect, about 0.51 eV from its band's edge. So a defect binds one only by as much as its level is deeper than that.", "Some of these results are doubtful; see the notes after them."], "band_gap_eV": {"HSE06": 3.68, "DD-r²SCAN": 3.97, "HISS": 4.47, "r²SCAN": 2.52}, "level_above_valence_band_eV": {"HSE06": 0.62, "DD-r²SCAN": 0.8, "HISS": 1.15, "r²SCAN": -0.03}, "distance_between_the_minima_u½Å": {"HSE06": 2.39, "DD-r²SCAN": 2.39, "HISS": 2.48, "r²SCAN": 1.96}, "longest_move_of_an_atom_Å": {"HSE06": 0.18, "DD-r²SCAN": 0.18, "HISS": 0.2, "r²SCAN": 0.14}, "part_of_each_relaxation_energy_from_ions_beyond_the_cell_eV": 0.24, "states": [{"charge": 1, "net_spin_μB": 1, "structure_in_HSE06": "One Sn lies on a 6-fold site of Ti, with 6 O at 2.00 to 2.19 Å.", "relaxation_is_a_rough_one_from_an_extended_curve_in": "HSE06, DD-r²SCAN and r²SCAN", "relaxation_energy_eV": {"HSE06": 1.05, "DD-r²SCAN": 1.09, "HISS": 1.4, "r²SCAN": 0.77}, "phonon_energy_meV": {"HSE06": 38, "DD-r²SCAN": 39, "HISS": 41, "r²SCAN": 30}, "Huang_Rhys_factor": {"HSE06": 24.0, "DD-r²SCAN": 24.0, "HISS": 31.0, "r²SCAN": 20.0}}, {"charge": 0, "net_spin_μB": 0, "structure_in_HSE06": "One Sn lies on a 6-fold site of Ti, with 6 O at 2.02 to 2.05 Å.", "relaxation_energy_eV": {"HSE06": 1.33, "DD-r²SCAN": 1.35, "HISS": 1.52, "r²SCAN": 0.96}, "phonon_energy_meV": {"HSE06": 42, "DD-r²SCAN": 42, "HISS": 44, "r²SCAN": 41}, "Huang_Rhys_factor": {"HSE06": 28.0, "DD-r²SCAN": 29.0, "HISS": 31.0, "r²SCAN": 20.0}}], "electron_capture": {"reaction": "Sn_Ti(+1) + e⁻ → Sn_Ti(0)", "centre": "attractive", "energy_released_eV": {"HSE06": 3.06, "DD-r²SCAN": 3.17, "HISS": 3.32, "r²SCAN": 2.55}, "Marcus's_barrier_eV": {"HSE06": 0.73, "DD-r²SCAN": 0.77, "HISS": 0.59, "r²SCAN": 0.82}, "emitted_light_eV": {"HSE06": 1.73, "DD-r²SCAN": 1.81, "HISS": 1.8, "r²SCAN": 1.59}, "its_width_at_0_K_eV": {"HSE06": 0.61, "DD-r²SCAN": 0.61, "HISS": 0.64, "r²SCAN": 0.57}, "doubts_on_the_cross_section": "The coupling along the line is very weak, as it is where symmetry forbids it, so other vibrations, or a band just past the edge, may carry the capture. An attractive centre often captures much faster through its hydrogen-like states.", "direct_multiphonon_cross_section_at_300_K_cm²": {"HSE06": "under 1e-24", "DD-r²SCAN": "under 1e-24", "HISS": "under 1e-24", "r²SCAN": "under 1e-24"}, "in_HSE06": {"coupling_eV_per_u½Å": 0.0, "coupling_taken_at": "Sn_Ti(+1)", "Sommerfeld_factor_at_300_K": 2.9}}, "hole_capture": {"reaction": "Sn_Ti(0) + h⁺ → Sn_Ti(+1)", "centre": "neutral", "energy_released_eV": {"HSE06": 0.62, "DD-r²SCAN": 0.8, "HISS": 1.15, "r²SCAN": -0.03}, "barrier_rests_on_an_extended_curve_in": "HSE06, DD-r²SCAN and r²SCAN", "barrier_on_the_curves_eV": {"HSE06": 0.06, "DD-r²SCAN": 0.02, "HISS": 0.02}, "Marcus's_barrier_eV": {"HSE06": 0.07, "DD-r²SCAN": 0.04, "HISS": 0.02, "r²SCAN": 0.23}, "absorbed_light_that_frees_the_carrier_eV": {"HSE06": 1.95, "DD-r²SCAN": 2.16, "HISS": 2.67, "r²SCAN": 0.93}, "direct_multiphonon_cross_section_at_300_K_cm²": {"HSE06": 2.3e-15, "DD-r²SCAN": 7.2e-15, "HISS": 9.2e-15, "r²SCAN": 2.5e-18}, "its_range_among_the_hybrids_in_decades": 0.6, "in_HSE06": {"coupling_eV_per_u½Å": 0.031, "coupling_taken_at": "Sn_Ti(+1)", "Sommerfeld_factor_at_300_K": 1.0, "coefficient_at_300_K_cm³_per_s": 2.2e-08, "cross_section_cm²": {"150 K": 2.4e-15, "450 K": 2.4e-15}, "its_activation_energy_near_300_K_eV": 0.0}}, "agreement_between_methods": {"the_level_lies": {"in the gap's lower half": "HSE06, DD-r²SCAN and HISS", "outside the gap": "r²SCAN"}, "the_lower_barrier_on_the_curves_is": {"the hole's": "HSE06, DD-r²SCAN, HISS and r²SCAN"}, "the_electron's_capture_is": {"inverted": "HSE06, DD-r²SCAN, HISS and r²SCAN"}, "the_hole's_capture_is": {"not inverted": "HSE06, DD-r²SCAN, HISS and r²SCAN"}, "range_of_λ_among_the_hybrids_as_percent_of_its_mean": 21}, "atoms_in_HSE06": {"orbital_that_takes_the_carrier": "By Löwdin's projections at x = 0.5 and one k-point, which can make like atoms differ, it has 67% on O6 (mostly p), 5% on O7 (mostly p) and 5% on O10 (mostly p), and 3% on the half of the atoms that is furthest from the defect.", "bonds_and_near_distances_that_change_most_Å_from_+1_to_0": ["O6–Ti2 2.127 → 1.965", "Ti1–O6 2.128 → 1.969", "O6–Sn1 2.190 → 2.049", "Ti2–O11 1.809 → 1.928", "O12–Ti1 1.809 → 1.926", "Ti3–O13 1.876 → 1.940"], "columns": "atom | place at x = 0, in Å from the defect's middle | move to x = 1, in Å | moments at x = 0 and 1, in μB | Bader charges likewise", "nearest_atoms": ["Sn1 | 0.00 0.00 0.00 | 0.00 0.00 0.01 | 0.01 0.00 | 2.64 2.66", "O1 | 0.00 -1.95 -0.44 | 0.00 -0.01 -0.02 | 0.00 0.00 | -1.26 -1.26", "O2 | 0.00 1.96 -0.43 | 0.00 0.01 -0.02 | 0.00 0.00 | -1.26 -1.26", "O3 | 1.95 0.00 0.53 | 0.01 0.00 -0.06 | 0.00 0.00 | -1.26 -1.26", "O4 | -1.95 0.00 0.53 | -0.01 0.00 -0.05 | 0.00 0.00 | -1.26 -1.26", "O5 | 0.00 0.00 -2.04 | 0.00 0.00 0.00 | 0.00 0.00 | -1.26 -1.26", "O6 | 0.00 0.00 2.19 | 0.00 0.00 -0.13 | 0.82 0.00 | -0.77 -1.26", "Ti1 | -2.11 0.01 2.49 | 0.18 -0.01 -0.02 | 0.00 0.00 | 2.42 2.45", "Ti2 | 2.10 0.00 2.49 | -0.18 0.00 -0.03 | 0.00 0.00 | 2.43 2.45", "O7 | -1.85 1.87 2.82 | -0.06 0.02 0.02 | 0.04 0.00 | -1.22 -1.23", "O8 | -1.85 -1.87 2.82 | -0.06 -0.03 0.02 | 0.04 0.00 | -1.22 -1.23", "O9 | 1.85 1.87 2.83 | 0.06 0.02 0.02 | 0.04 0.00 | -1.22 -1.23", "O10 | 1.85 -1.87 2.83 | 0.06 -0.02 0.01 | 0.04 0.00 | -1.22 -1.23", "O11 | 3.85 0.00 2.04 | -0.06 0.00 -0.02 | 0.00 0.00 | -1.21 -1.22", "O12 | -3.86 0.00 2.03 | 0.06 0.00 -0.02 | 0.00 0.00 | -1.21 -1.22", "Ti3 | -5.77 0.01 2.43 | 0.09 -0.01 -0.01 | 0.00 0.00 | 2.45 2.45", "O13 | -7.59 -0.01 1.98 | 0.02 0.00 0.01 | 0.00 0.00 | -1.22 -1.23"]}, "curves_in_HSE06": {"columns": "x | Q in u½Å | the cell's energy in eV above its own minimum, of Sn_Ti(+1) | of Sn_Ti(0). Brackets mark a point that the curve leaves out, as one charge's electrons are changing their state there or before it, and a dash one that wasn't obtained.", "points": ["-1.54 | -3.68 | 2.612 | 6.445", "-1.15 | -2.74 | 1.410 | 4.665", "-0.76 | -1.82 | 0.609 | 3.204", "-0.39 | -0.92 | 0.151 | 2.023", "0.00 | 0.00 | 0.000 | 1.084", "0.25 | 0.60 | 0.060 | 0.623", "0.50 | 1.19 | 0.229 | 0.284", "0.75 | 1.79 | 0.476 | 0.073", "1.00 | 2.39 | (0.677) | 0.000", "1.35 | 3.22 | (0.812) | 0.152", "1.69 | 4.03 | (1.253) | 0.615", "2.02 | 4.83 | – | 1.416", "2.36 | 5.64 | – | 2.618"]}, "host_crystal": {"primitive_cell_Å": ["-3.7775 0.0000 0.0000", "0.0000 -3.7775 0.0000", "1.8888 1.8888 4.7904"], "supercell_matrix": [[2, -1, 2], [1, -2, -2], [4, 1, 1]], "nearest_image_Å": 12.8, "means_over_directions_in_r²SCAN": {"optical_permittivity": 6.02, "static_permittivity": 47.8, "mean_longitudinal_optical_phonon_meV": 100}, "masses_of_one_band_and_valley_in_HSE06": {"electron": {"density_of_states": 0.86, "harmonic_mean": 0.61}, "hole": {"density_of_states": 1.5, "harmonic_mean": 1.4}}}, "notes_on_the_results": {"notes_with_values_in_HSE06_unless_they_name_another_method": ["In r²SCAN the level lies outside the gap, so one of the two charges would give up its carrier to a band.", "With no defect, this host traps two holes in HSE06 as an O–O bond, and this level is little deeper than that, if at all. "]}, "run_times": ["HSE06 relaxation and search for lower electronic states in our DFT code, 3 runs (162 atoms): 26 to 29 s each on one H100.", "HSE06 in our DFT code: both charges' relaxations, the points of both curves, and the searches for lower electronic states (162 atoms): 233 s on one H100.", "HSE06 relaxation of the perfect supercell, and band edges in the primitive cell, in our DFT code (162 atoms): 15 s on one H100.", "HSE06 electron–phonon couplings with the band edges in our DFT code (162 atoms): 142 s on one H100.", "DD-r²SCAN in our DFT code: both charges' relaxations, the points of both curves, and the searches for lower electronic states (162 atoms): 259 s on one H100.", "DD-r²SCAN relaxation of the perfect supercell, and band edges in the primitive cell, in our DFT code (162 atoms): 18 s on one H100.", "HISS in our DFT code: both charges' relaxations, the points of both curves, and the searches for lower electronic states (162 atoms): 250 s on one H100.", "HISS relaxation of the perfect supercell, and band edges in the primitive cell, in our DFT code (162 atoms): 43 s on one H100.", "r²SCAN in our DFT code: both charges' relaxations, the points of both curves, and the searches for lower electronic states (162 atoms): 1,139 s on 32 vCPUs (AMD EPYC 9755).", "r²SCAN relaxation of the perfect supercell, and band edges in the primitive cell, in our DFT code (162 atoms): 27 s on 32 vCPUs (AMD EPYC 9755)."]}